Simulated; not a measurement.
{"formula": "ZrMoO4", "space_group": "C2/m", "property": "magnetic ground state among collinear orders", "method": {"name": "r²SCAN+U (U = 2.7 eV on Mo)", "program": "dft", "known_error": "On oxides and halides with a U in our tests, it told rightly whether a magnet has a net moment or is an antiferromagnet in 158 of 184, missed measured ordered moments by 0.3 μB on average, and gave an order to 10 of 11 that really have none. Its competing phases and elements may have used one too. Put on one zero, their energies agreed within 0.13 meV per atom in nine of ten, but about one magnetic run in fifty ended in another state."}, "notes": ["The moments are spins alone, and a site's is that within a sphere whose radius is about 0.4 of its atom's shortest bond. That holds only a third to three quarters of a 4d or 5d ion's spin.", "The gap in r²SCAN+U may be too narrow, but a U on Mo or W can also open a gap in a crystal that is really a metal.", "With a U, an order of the d orbitals can distort a crystal far more than it really does."], "caution": "Some of these results are doubtful; see the notes after them.", "structure": {"cell": {"a": 6.772, "b": 6.723, "c": 3.236, "beta": 91.34}, "sites": [["Zr", "2a", 0, 0, 0], ["Mo", "2d", 0, 0.5, 0.5], ["O", "4h", 0, 0.1984, 0.5], ["O", "4i", 0.3116, 0, 0.0122]], "relaxed_in": "r²SCAN+U (U = 2.7 eV on Mo)", "starting_structure": "a calculated one from the Alexandria database"}, "values": {"magnetic_order": "antiferromagnetic", "kind_of_order_is_decided_in_this_method": true, "net_moment_μB_per_formula_unit": 0.0, "site_moments_μB": {"Mo": [1.15, -1.15]}, "list_of_orders": [{"order": "the ground state's order (spins opposed in none of the Mo–Mo pairs at 3.24 Å, half at 4.77 Å, all at 6.72 Å and all at 6.77 Å)", "energy_meV_per_magnetic_atom": -3.8}, {"order": "spins opposed in none of the Mo–Mo pairs at 3.24 Å, half at 4.77 Å, all at 6.72 Å and none at 6.77 Å", "energy_meV_per_magnetic_atom": -2.2}, {"order": "spins opposed in none of the Mo–Mo pairs at 3.24 Å, 1/4 at 4.77 Å, half at 6.72 Å and half at 6.77 Å", "energy_meV_per_magnetic_atom": -1.9}, {"order": "spins opposed in none of the Mo–Mo pairs at 3.24 Å, half at 4.77 Å, none at 6.72 Å and all at 6.77 Å", "energy_meV_per_magnetic_atom": -1.6}, {"order": "parallel spins", "energy_meV_per_magnetic_atom": 0}, {"order": "spins opposed in all of the Mo–Mo pairs at 3.24 Å, none at 4.77 Å, none at 6.72 Å and none at 6.77 Å", "energy_meV_per_magnetic_atom": 38}]}, "ground_state": {"method": "r²SCAN+U", "program": "dft", "energy_above_hull_meV_per_atom": 67}, "notes_on_the_results": {"notes": ["By their coarse meshes of k-points, the list's energies can be several meV off.", "The crystal's relaxation began in space group Cmmm with 6 atoms in the primitive cell, and didn't keep that symmetry.", "Spins are parallel out to 3.24 Å, and opposed in half of the Mo–Mo pairs at 4.77 Å and in half at 5.72 Å. The spins form alternating (110) layers, 4.8 Å apart.", "This is the lowest state found from 12 collinear starts. The list's distances and energies, per Mo, are from rougher runs with fewer k-points, on the structure relaxed from parallel spins. With the two compared states relaxed and with the full k-points, this state lies 3.8 meV per Mo below parallel spins. The list leaves out further states, from +0.1 up.", "The electrons with a U may settle in several states, and this is the lowest that a search found in this cell. The orbitals with a U have less symmetry than the starting structure, and the atoms were free to follow. A run that starts from free atoms' orbitals, with high parallel spins, ends instead in a metal. That lies 5 meV per atom above the lowest state that a search of the orbitals finds, with both on a starting guess that a learned potential had relaxed and DFT hadn't.", "A U works against bonds between atoms of Mo or W, and favours moments in their place: in our tests with r²SCAN, it removed the pairs of MoO₂'s measured structure, and took the real La₂Mo₂O₇ from 9 to 67 meV per atom above the hull. Here such atoms have moments and lie near enough to bond, so those moments, the structure and any gap may be false, and the crystal may seem more stable than it is."]}}